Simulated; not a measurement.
{"series": "Crystals in I4/mmm with 2 Au, 2 Si and 1 X in the primitive cell: Hall coefficients", "what_changes": "the element X, and at times its site or the structure's type", "about": "These values are gathered from the members' own records, and the series may have further members that aren't given here. A pair of members is compared in the methods that have both. The methods disagree on it if two put it in opposite orders, each by more than any stated margin, and it's otherwise too close to tell if one is within that margin. Signs are counted likewise. A percentage is null where the mean size is within the margin. Agreement between methods doesn't show that they're right.", "quantities": [{"quantity": "the mean weak-field Hall coefficient at 295 K, for equal mean free paths, in 1e-10 m³/C", "methods_and_checks": ["Plane-wave PAW DFT, on perfect crystals at zero pressure, some of which may really be disordered, or stable only at another pressure or temperature. The main method is r²SCAN. Every method takes the main one's 0 K lattice. The transport is semiclassical, and the scattering isn't calculated: all states are assumed to have equal paths. The mean is a third of the Hall tensor's trace, and is negative for electrons. Our Hall coefficients missed their lab check, which was fixed beforehand for equal paths. In 15 nonmagnetic compounds at room temperature, two of them silicides and none an aluminide, the main method's differed from the measured ones by a median 59%, with one sign wrong, and 5 of 14 elements' signs were wrong too. For equal times the compounds' differed by 57%, with no sign wrong. With the phonons' own scattering they differed by 39%, with no sign wrong, in the 14 that gave a value. Most of the measurements are of films or were read off figures, and three doubtful ones were left out. Other studies of three of our worst misses, which we looked for only afterwards, differ from those used by up to tenfold and lie nearer to ours, so these figures may overstate our errors up to twofold."], "members": [{"member": "CaAu2Si2 (I4/mmm)", "note": "In HSE06 the program warned of a possible lower state, with a gap or unpaired spins, though true metals can get that warning too. None was searched for. In r²SCAN its bands' parts of the mean Hall coefficient for equal paths nearly cancel, so unequal scattering could change even its sign.", "r²SCAN": -0.351, "PBEsol": -0.263, "LAK": -0.469, "HSE06": -0.331, "r²SCAN with spin–orbit coupling": -0.432}, {"member": "SrAu2Si2 (I4/mmm)", "note": "In HSE06 the program warned of a possible lower state, with a gap or unpaired spins, though true metals can get that warning too. None was searched for. In r²SCAN its bands' parts of the mean Hall coefficient for equal paths nearly cancel, so unequal scattering could change even its sign.", "r²SCAN": -0.162, "PBEsol": -0.103, "LAK": -0.182, "HSE06": 0.105, "r²SCAN with spin–orbit coupling": -0.171}, {"member": "YAu2Si2 (I4/mmm)", "r²SCAN": 3.54, "PBEsol": 3.26, "LAK": 3.73, "HSE06": 3.77, "r²SCAN with spin–orbit coupling": 3.75}, {"member": "LaAu2Si2 (I4/mmm)", "r²SCAN": 3.41, "PBEsol": 3.29, "LAK": 3.49, "HSE06": 3.47, "r²SCAN with spin–orbit coupling": 3.55}], "agreement": {"margin": 0.05, "all methods": {"on_each_member's_sign": {"agree": 3, "disagree": 1}, "on_each_pair's_order": {"agree": 5, "disagree": 0, "too_close_to_tell": 1}}, "PBEsol against r²SCAN": {"on_each_member's_sign": {"agree": 4, "disagree": 0}, "on_each_pair's_order": {"agree": 5, "disagree": 0, "too_close_to_tell": 1}, "mean_difference": -0.0633, "mean_absolute_difference_as_percent_of_the_mean_size": 7.3, "mean_absolute_difference_in_changes_between_members_as_percent_of_their_mean_size": 8.4}, "LAK against r²SCAN": {"on_each_member's_sign": {"agree": 4, "disagree": 0}, "on_each_pair's_order": {"agree": 6, "disagree": 0}, "mean_difference": 0.033, "mean_absolute_difference_as_percent_of_the_mean_size": 5.5, "mean_absolute_difference_in_changes_between_members_as_percent_of_their_mean_size": 6.7}, "HSE06 against r²SCAN": {"on_each_member's_sign": {"agree": 3, "disagree": 1}, "on_each_pair's_order": {"agree": 6, "disagree": 0}, "mean_difference": 0.144, "mean_absolute_difference_as_percent_of_the_mean_size": 7.7, "mean_absolute_difference_in_changes_between_members_as_percent_of_their_mean_size": 6.0}, "r²SCAN with spin–orbit coupling against r²SCAN": {"on_each_member's_sign": {"agree": 4, "disagree": 0}, "on_each_pair's_order": {"agree": 6, "disagree": 0}, "mean_difference": 0.065, "mean_absolute_difference_as_percent_of_the_mean_size": 5.9, "mean_absolute_difference_in_changes_between_members_as_percent_of_their_mean_size": 6.7}}}, {"quantity": "the mean weak-field Hall coefficient at 295 K, for equal relaxation times, in 1e-10 m³/C", "methods_and_checks": ["Plane-wave PAW DFT, on perfect crystals at zero pressure, some of which may really be disordered, or stable only at another pressure or temperature. The main method is r²SCAN. Every method takes the main one's 0 K lattice. The transport is semiclassical, and the scattering isn't calculated: all states are assumed to have equal times. The mean is a third of the Hall tensor's trace, and is negative for electrons. Our Hall coefficients missed their lab check, which was fixed beforehand for equal paths. In 15 nonmagnetic compounds at room temperature, two of them silicides and none an aluminide, the main method's differed from the measured ones by a median 59%, with one sign wrong, and 5 of 14 elements' signs were wrong too. For equal times the compounds' differed by 57%, with no sign wrong. With the phonons' own scattering they differed by 39%, with no sign wrong, in the 14 that gave a value. Most of the measurements are of films or were read off figures, and three doubtful ones were left out. Other studies of three of our worst misses, which we looked for only afterwards, differ from those used by up to tenfold and lie nearer to ours, so these figures may overstate our errors up to twofold."], "members": [{"member": "CaAu2Si2 (I4/mmm)", "note": "In HSE06 the program warned of a possible lower state, with a gap or unpaired spins, though true metals can get that warning too. None was searched for. In r²SCAN its bands' parts of the mean Hall coefficient for equal paths nearly cancel, so unequal scattering could change even its sign.", "r²SCAN": -0.227, "PBEsol": -0.112, "LAK": -0.299, "HSE06": -0.301, "r²SCAN with spin–orbit coupling": 0.026}, {"member": "SrAu2Si2 (I4/mmm)", "note": "In HSE06 the program warned of a possible lower state, with a gap or unpaired spins, though true metals can get that warning too. None was searched for. In r²SCAN its bands' parts of the mean Hall coefficient for equal paths nearly cancel, so unequal scattering could change even its sign.", "r²SCAN": 0.023, "PBEsol": 0.099, "LAK": -0.075, "HSE06": 0.015, "r²SCAN with spin–orbit coupling": 0.235}, {"member": "YAu2Si2 (I4/mmm)", "r²SCAN": 1.52, "PBEsol": 1.71, "LAK": 1.47, "HSE06": 1.38, "r²SCAN with spin–orbit coupling": 1.54}, {"member": "LaAu2Si2 (I4/mmm)", "r²SCAN": 2.05, "PBEsol": 2.17, "LAK": 2.03, "HSE06": 2.21, "r²SCAN with spin–orbit coupling": 2.17}], "agreement": {"margin": 0.05, "all methods": {"on_each_member's_sign": {"agree": 2, "disagree": 1, "too_close_to_tell": 1}, "on_each_pair's_order": {"agree": 6, "disagree": 0}}, "PBEsol against r²SCAN": {"on_each_member's_sign": {"agree": 3, "disagree": 0, "too_close_to_tell": 1}, "on_each_pair's_order": {"agree": 6, "disagree": 0}, "mean_difference": 0.125, "mean_absolute_difference_as_percent_of_the_mean_size": 13.1, "mean_absolute_difference_in_changes_between_members_as_percent_of_their_mean_size": 4.2}, "LAK against r²SCAN": {"on_each_member's_sign": {"agree": 3, "disagree": 0, "too_close_to_tell": 1}, "on_each_pair's_order": {"agree": 6, "disagree": 0}, "mean_difference": -0.06, "mean_absolute_difference_as_percent_of_the_mean_size": 6.3, "mean_absolute_difference_in_changes_between_members_as_percent_of_their_mean_size": 3.1}, "HSE06 against r²SCAN": {"on_each_member's_sign": {"agree": 3, "disagree": 0, "too_close_to_tell": 1}, "on_each_pair's_order": {"agree": 6, "disagree": 0}, "mean_difference": -0.0155, "mean_absolute_difference_as_percent_of_the_mean_size": 10.0, "mean_absolute_difference_in_changes_between_members_as_percent_of_their_mean_size": 11.6}, "r²SCAN with spin–orbit coupling against r²SCAN": {"on_each_member's_sign": {"agree": 2, "disagree": 0, "too_close_to_tell": 2}, "on_each_pair's_order": {"agree": 6, "disagree": 0}, "mean_difference": 0.151, "mean_absolute_difference_as_percent_of_the_mean_size": 15.8, "mean_absolute_difference_in_changes_between_members_as_percent_of_their_mean_size": 9.5}}}, {"quantity": "the transverse magnetoresistance at 295 K, in 10 T and for a path of 10 nm, in %", "methods_and_checks": ["Plane-wave PAW DFT, on perfect crystals at zero pressure, some of which may really be disordered, or stable only at another pressure or temperature. The main method is r²SCAN. Every method takes the main one's 0 K lattice. The transport is semiclassical, and the scattering isn't calculated: all states are assumed to have equal paths. It's a mean over three axes at right angles, and has no lab check."], "members": [{"member": "CaAu2Si2 (I4/mmm)", "note": "In HSE06 the program warned of a possible lower state, with a gap or unpaired spins, though true metals can get that warning too. None was searched for.", "r²SCAN": 0.57, "PBEsol": 0.66, "LAK": 0.54, "HSE06": 0.54, "r²SCAN with spin–orbit coupling": 0.4}, {"member": "SrAu2Si2 (I4/mmm)", "note": "In HSE06 the program warned of a possible lower state, with a gap or unpaired spins, though true metals can get that warning too. None was searched for.", "r²SCAN": 0.82, "PBEsol": 0.86, "LAK": 0.8, "HSE06": 0.67, "r²SCAN with spin–orbit coupling": 0.69}, {"member": "YAu2Si2 (I4/mmm)", "r²SCAN": 0.73, "PBEsol": 0.69, "LAK": 0.77, "HSE06": 0.79, "r²SCAN with spin–orbit coupling": 0.77}, {"member": "LaAu2Si2 (I4/mmm)", "r²SCAN": 0.55, "PBEsol": 0.56, "LAK": 0.55, "HSE06": 0.52, "r²SCAN with spin–orbit coupling": 0.55}], "agreement": {"margin": 0.01, "all methods": {"on_each_member's_sign": {"agree": 4, "disagree": 0}, "on_each_pair's_order": {"agree": 4, "disagree": 2}}, "PBEsol against r²SCAN": {"on_each_member's_sign": {"agree": 4, "disagree": 0}, "on_each_pair's_order": {"agree": 6, "disagree": 0}, "mean_difference": 0.025, "mean_absolute_difference_as_percent_of_the_mean_size": 6.7, "mean_absolute_difference_in_changes_between_members_as_percent_of_their_mean_size": 43.3}, "LAK against r²SCAN": {"on_each_member's_sign": {"agree": 4, "disagree": 0}, "on_each_pair's_order": {"agree": 5, "disagree": 0, "too_close_to_tell": 1}, "mean_difference": -0.0025, "mean_absolute_difference_as_percent_of_the_mean_size": 3.4, "mean_absolute_difference_in_changes_between_members_as_percent_of_their_mean_size": 23.7}, "HSE06 against r²SCAN": {"on_each_member's_sign": {"agree": 4, "disagree": 0}, "on_each_pair's_order": {"agree": 5, "disagree": 1}, "mean_difference": -0.0375, "mean_absolute_difference_as_percent_of_the_mean_size": 10.1, "mean_absolute_difference_in_changes_between_members_as_percent_of_their_mean_size": 64.9}, "r²SCAN with spin–orbit coupling against r²SCAN": {"on_each_member's_sign": {"agree": 4, "disagree": 0}, "on_each_pair's_order": {"agree": 4, "disagree": 2}, "mean_difference": -0.065, "mean_absolute_difference_as_percent_of_the_mean_size": 12.7, "mean_absolute_difference_in_changes_between_members_as_percent_of_their_mean_size": 78.4}}}]}